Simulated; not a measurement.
{"formula": "Y2MgIn3", "space_group": "Fmmm", "property": "electric field gradients and quadrupole couplings", "method": {"name": "r²SCAN", "program": "dft", "known_error": "In our tests on 74 crystals, 83 quadrupole couplings of various elements lay typically 10% from the measured ones, and within 25% four times in five, though small ones can be far off."}, "notes": ["The gradients are for atoms at rest. Vzz is the tensor's principal value of largest size. A coupling is the size of eQVzz/h, for the isotope's tabulated quadrupole moment Q (Stone, IAEA, INDC(NDS)-0833, 2021). A site's number counts its element's sites in the structure's order.", "Spin–orbit coupling is left out, which can move the gradients at and beside In. In our tests it moved some heavy elements' by next to nothing, and Bi's in Bi₂Se₃ by over half."], "caution": "Some of these results are doubtful; see the notes after them.", "values": {"sites": {"Y1": {"Vzz_1e21_V_per_m2": -6.24, "asymmetry": 0.02}, "Y2": {"Vzz_1e21_V_per_m2": -5.58, "asymmetry": 0.05}, "Mg": {"Vzz_1e21_V_per_m2": 1.65, "asymmetry": 0.05, "isotope": "25Mg", "quadrupole_coupling_size_MHz": 7.95, "highest_NQR_line_MHz": 2.38}, "In1": {"Vzz_1e21_V_per_m2": -3.93, "asymmetry": 0.3, "Vzz_axis": "along c (towards a neighbouring Mg)", "isotope": "115In", "quadrupole_coupling_size_MHz": 73.4, "highest_NQR_line_MHz": 12.1}, "In2": {"Vzz_1e21_V_per_m2": 8.52, "asymmetry": 0.83, "Vzz_axis": "along a", "isotope": "115In", "quadrupole_coupling_size_MHz": 159, "highest_NQR_line_MHz": 25.0}}}, "structure": {"cell": {"a": 7.17, "b": 9.848, "c": 17.036}, "sites": [["Y", "8f", 0.25, 0.25, 0.25], ["Y", "8g", 0.2479, 0, 0], ["Mg", "8i", 0, 0, 0.3326], ["In", "8i", 0, 0, 0.1681], ["In", "16m", 0, 0.2475, 0.4158]], "relaxed_in": "r²SCAN", "starting_structure": "a calculated one from the Alexandria database"}, "ground_state": {"method": "r²SCAN", "program": "dft", "energy_above_hull_meV_per_atom": 35, "magnetic_order": "none"}, "notes_on_the_results": {"notes": ["By Löwdin's projections, In1's p orbital along the axis of Vzz holds 0.94 electrons, and the two across it 0.88 each on average; In2's p orbital along the axis of Vzz holds 0.74 electrons, and the two across it 0.87 each on average. These counts move charge from anions to cations, so they compare only between sites with like neighbours, and to about 0.03 electron. In our tests an imbalance of under 0.2 electron followed the gradient poorly.", "At Y1, Y2 and Mg, a coarser mesh of k-points may change the gradient by up to a quarter, or by 0.04 × 10²¹ V/m² where it is small.", "Where the asymmetry is near 1, Vzz's sign and axis say little."]}, "run_times": {"this_property": ["r²SCAN single point with electric field gradients, 2 runs (12 atoms): 10 s (300 k-points) and 18 s (720 k-points) on 16 vCPUs (AMD EPYC).", "r²SCAN single point (12 atoms, 300 k-points): 16 s on 16 vCPUs (AMD EPYC).", "Together these used 12 vCPU-minutes."]}}